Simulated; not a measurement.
{"formula": "Nb6VCr", "space_group": "I4/mmm", "property": "optical response and colour of a metal", "method": {"name": "r²SCAN", "program": "dft", "known_error": "In our tests on 21 metals, its reflectance near 633 nm missed the measured one by 4 percentage points in the median, but by 19 to 28 in copper, TiN and AuAl₂, and in an earlier test by 38 in VN."}, "notes": ["The spectrum is that of independent particles, without local fields or spin–orbit coupling. The free electrons' damping isn't calculated, but taken as 0.1 eV. The transitions between bands are smeared by 0.1 eV, and their lifetimes, which would smooth peaks and dips, are left out.", "A reflectance is a flat surface's at normal incidence, and the colour is that of its mirror reflection in daylight. They and ε are means over polarisations. The film is free-standing and has that mean ε, and the sunlight is AM1.5G. The sphere is far smaller than the wavelength, and a value for a range is a mean over photon energy.", "These are the figures of the magnetic order that is given, and can change much with that order. The plasma energy and colour can be far off if the moments are false.", "The lowest plasmon is taken as the first energy at which ε₁ rises through zero with an ε₂ under 2, or under 5 if that zero is sharp. The strongest peak of energy loss can lie far higher. Over 8 eV ε₁ often grazes zero, so the plasmon can be many eV wide, and another zero could have counted. Its energy hasn't been tested against measurement.", "The remaining notes are on the crystal's structure and ground state.", "r²SCAN puts the magnetic metals Cr, Fe and Co too low in energy beside many of their compounds, so one that has been made can seem unstable, most of all where that element is among its competing phases.", "r²SCAN can give a metal moments that are too large, or that the real one lacks, and can choose the wrong order."], "values": {"unscreened_plasma_energy_of_free_electrons_eV": 5.42, "least_unscreened_plasma_energy_over_polarisations_eV": 4.42, "polarisation_of_plasmon_and_onset": "across c", "lowest_plasmon_eV": 11.12, "interband_onset_eV": null, "reflectance_percent": {"450 nm": 57, "550 nm": 62, "633 nm": 61, "650 nm": 61}, "permittivity_at_633_nm": {"ε1": -4.3, "ε2": 26}, "interband_ε2": {"0.5 eV": 150, "0.75 eV": 91, "1 eV": 49, "1.25 eV": 35, "1.5 eV": 32, "2 eV": 26, "3 eV": 18, "5 eV": 16}, "plasmonic_quality_−ε1/ε2_at_633_nm": 0.16, "colour_CIELAB": {"L*": 83, "a*": -1, "b*": 4, "C*": 4}, "sunlight_absorbed_by_an_opaque_piece_percent": 32, "daylight_through_a_10_nm_film_percent": 17, "width_of_hyperbolic_range_eV": 0.0, "absorption_of_a_small_sphere_in_water_um2_per_um3": {"400 to 700 nm": 12, "700 to 1350 nm": 3.6}, "mean_interband_ε2_from_800_to_2500_nm": 66}, "structure": {"cell": {"a": 4.602, "c": 12.761}, "sites": [["Nb", "4e", 0, 0, 0.2496], ["Nb", "8g", 0, 0.5, 0.1204], ["V", "2a", 0, 0, 0], ["Cr", "2b", 0, 0, 0.5]], "relaxed_in": "r²SCAN", "starting_structure": "a calculated one from the Alexandria database"}, "ground_state": {"method": "r²SCAN", "program": "dft", "energy_above_hull_meV_per_atom": 89, "magnetic_order": "ferrimagnetic"}, "notes_on_the_results": {"notes": ["The free electrons' plasma energy is 5.42 eV (5.9 across c and 4.4 along c). The plasmon is given for light polarised across c, where the crystal conducts best. With the transitions between bands, the lowest plasmon lies at 11.12 eV, where that polarisation's ε₁ rises through zero and ε₂, with the free electrons' part, is 1.5.", "For light polarised across c, the ε₂ of the transitions between bands is already over 1 at 0.3 eV, the lowest energy that is looked at, so no onset is given. A clear window, in which it stays under 1 just above the plasmon, is looked for only where the plasmon lies under 5 eV.", "The absorption of a small sphere of it in water has no strong, clear peak between 0.5 and 5 eV, but rises to 31 μm² per μm³ by 5 eV. The sphere's plasmon needs ε₁ near −3.5 and a small ε₂.", "From 3.70 eV to 4.33 eV, ε₁ is negative for one polarisation and positive for another. But to count as hyperbolic it has to be larger in size than ε₂ in both, and no such range is 0.05 eV wide. Within that stretch it comes nearest at 4.08 eV, where ε is −1.5 + 17i across c and 1.5 + 17i along c."]}, "run_times": {"this_property": ["r²SCAN single point with independent-particle optics (8 atoms, 800 k-points, 400-point k-mesh for the optics, 136 bands, k·p interpolation between the k-points, spin-polarised): 2.7 min on 4 vCPUs (AMD EPYC)."]}}